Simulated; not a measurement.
{"formula": "NaBH4", "space_group": "P4_2/nmc", "property": "point defect", "of": {"defect": "Mg on Na's site"}, "method": {"name": "HSE06 supercell at one k-point, with the atoms held where r²SCAN left them after a search in PBEsol, and corrected for its size", "program": "VASP 6.6.1, with our DFT code for the band gap and the permittivities, and pydefect 0.10.1 for the correction"}, "notes": ["Charges from +1 to −1 were calculated, in a supercell of 96 atoms whose images lie 10.4 Å apart. There, at one mean-value k-point, away from Γ, VASP relaxed twelve defect structures with PBEsol, and then, with r²SCAN, the best at each charge that the defect held. A relaxation stops, often at its first step in the second functional, once it is predicted to gain under 4 meV more in the first or 8 meV in the second, and that gain is counted. One that runs out of steps may have up to 50 meV left. The size correction (after Kumagai and Oba) uses a static permittivity of 4.9 to 7.6 by axis.", "This Mg has its usual valence at a charge of +1, so at −1 the last electrons may be trapped on the host's atoms beside it, or lie in its own 3s shell. Only the nearest neighbours are listed, so longer bonds may be left out.", "The remaining notes are on the crystal's structure and ground state.", "The gap in r²SCAN is typically 20 to 30% too narrow, by our tests."], "caution": "Some of these results are doubtful; see the notes after them.", "values": {"host_band_gap_eV": 7.62, "stable_charges": [1, -1], "further_charges_may_be_stable": true, "transition_levels": [{"charges": "+1/-1", "above_valence_band_eV": 6.03, "below_conduction_band_eV": 1.59}]}, "structure": {"origin_choice": 2, "cell": {"a": 4.294, "c": 5.802}, "sites": [["Na", "2a", 0.75, 0.25, 0.75], ["B", "2b", 0.75, 0.25, 0.25], ["H", "8g", 0.25, 0.5175, 0.6295]], "relaxed_in": "r²SCAN", "starting_structure": "a calculated one from the Materials Project"}, "ground_state": {"method": "r²SCAN", "program": "our DFT code", "energy_above_hull_meV_per_atom": 0, "magnetic_order": "none"}, "notes_on_the_results": {"notes": ["VASP then ran HSE06 on three of the defect's structures and on the perfect cell, with the atoms held. Those are the states that were stable in r²SCAN or might become so, and the hybrid hasn't tested any other charge. The valence-band top is the perfect cell's highest level, moved by r²SCAN's step from its k-point to the true top, and the gap of 7.6 eV is HSE06's by our DFT code.", "As the Fermi level rises through the gap, the defect's charge goes from +1 to −1. (+1/−1) lies 6.03 eV above the valence-band top and 1.59 eV below the conduction-band bottom. It takes more than one electron at once, but there the charge 0 lies 0.07 eV higher, so near that a negative U isn't shown.", "Counting from the valence-band top, the study from r²SCAN's energies, in the same gap, has (+1/−1) at 6.14 eV.", "At a charge of +1, it has 8 H at 2.01 to 2.15 Å and 2 B at 2.48 Å, where Na had 12 H at 2.42 to 2.53 Å and 2 B at 2.90 Å (of which 4 H are now 3.00 to 3.04 Å away), and lies 0.6 Å off the site, and one H atom has moved 0.8 Å towards the defect's site. At a charge of −1, it has 12 H at 2.62 to 3.05 Å and 1 B at 3.06 Å, where Na had 12 H at 2.42 to 2.53 Å and 2 B at 2.90 Å (of which 1 B is now 3.40 Å away), and lies 0.7 Å off the site, and 6 H atoms have moved 0.7 to 0.9 Å away from the defect's site.", "HSE06 often makes so wide a gap too narrow, by a few tenths of an eV or, in the widest, by over 2 eV, so levels may lie further from one edge or both than is given, and one just inside the true gap may be missed."], "on_the_method": {"known_error": "Twenty donors' levels were 0.13 eV from measured ones on average, but the eight deeper than 0.1 eV were 0.3 off and the worst 1.2."}}, "run_times": {"this_property": ["Our DFT code, r²SCAN single point, 2 runs (12 atoms): 5 s (96 k-points) and 5 s (360 k-points) on 4 vCPUs (Intel Xeon).", "Our DFT code, HSE06 single point with band energies (12 atoms, 54 k-points, bands at 4 k-points): 10 s on 16 vCPUs (AMD EPYC).", "Our DFT code, r²SCAN single point with band energies (12 atoms, 245 k-points, bands at 4 k-points): 4 s on 4 vCPUs (AMD EPYC).", "Our DFT code, r²SCAN DFPT Γ-point phonons, permittivity and Born charges with their ground state (12 atoms, 96 k-points, further k-points of its own for the field's response): 17 s on 4 vCPUs (Intel Xeon Platinum 8488C).", "pydefect, finite-size charge corrections, 12 runs: 2 to 4 s each on 4 vCPUs, summing to 30 s.", "Its runs, timed or not, include those on the perfect crystal, and the semilocal search for the defect's structures."]}}